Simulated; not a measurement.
{"formula": "Pa(SO4)2Cl", "space_group": "P-3m1", "property": "orbital make-up of the electronic states", "method": {"name": "r²SCAN, with Löwdin's projections of the states", "program": "our DFT code", "known_error": "In our tests on 61 crystals, our DFT code and VASP agreed within 0.05 eV on a centre and 1 point on a share nine times in ten, but another choice of orbitals often changes a share by 10 to 60% of itself, and typically moves a centre by 0.1 eV, or by 0.3 for an early metal's d and 0.7 for a metal's p."}, "notes": ["Our DFT code projects the states on free atoms' orbitals, made orthogonal by Löwdin's method, and our own script averages over energy, so counts and shares are approximate.", "A shell's centre is the mean energy of the middle 80% of its filled states, over all its element's atoms, and its marks are the means around their 10% and 90% points. Its count includes its share of the bonds, so a formally empty shell has one too.", "What a shell has below the lowest energy that is counted, as in the 2s bands of N, O and F, is left out, so its count can be short.", "Energies are from the valence-band top, and states are counted down to −12 eV. A shell may have gaps between its marks, so its centre is a mean and needn't be a level. Weight in a distant band can pull a mark far out, and the centre too.", "In reality the 5f states of Pa are much changed by spin–orbit coupling and by correlation, which are left out, so their figures are only a rough guide.", "The shares of the highest filled and the lowest empty state are means over any states that are degenerate with them. Those within 0.3 eV can differ, since a flatter band nearby can outweigh that state.", "The rest of the states lies in shells that aren't named, such as most elements' outer s, or in no orbital, as between the atoms. Most metals' empty p shells aren't projected on, so their neighbours' counts and shares take in part of that weight.", "The d shell of Pa is wide enough to take in part of the neighbours' states, so its weight in the filled states can be too high.", "The remaining notes are on the crystal's structure and ground state.", "Few compounds of Pa have been made, so a missing competing phase is likelier than usual.", "Where empty 5f levels set the gap, that in r²SCAN can be far narrower than a hybrid functional's, and we haven't tested it against measurement.", "With spin–orbit coupling a gap in r²SCAN is usually too narrow, so it needn't be nearer the real one than the gap without."], "structure": {"cell": {"a": 6.018, "c": 5.535}, "sites": [["Pa", "1a", 0, 0, 0], ["S", "2d", "1/3", "2/3", 0.2475], ["Cl", "1b", 0, 0, 0.5], ["O", "2d", "1/3", "2/3", 0.5045], ["O", "6i", 0.2016, 0.7984, 0.1417]], "relaxed_in": "r²SCAN", "starting_structure": "a calculated one from the Alexandria database"}, "values": {"filled_shells": {"Pa 6d": {"electrons_per_atom": 1.6, "centre_eV": -5.16, "lower_mark_eV": -9.7, "upper_mark_eV": -1.7}, "Pa 5f": {"electrons_per_atom": 1.5, "centre_eV": -2.78, "lower_mark_eV": -6.9, "upper_mark_eV": -0.7}, "S 3p": {"electrons_per_atom": 1.2, "centre_eV": -6.38, "lower_mark_eV": -8.0, "upper_mark_eV": -3.1}, "Cl 3p": {"electrons_per_atom": 5.2, "centre_eV": -1.12, "lower_mark_eV": -3.4, "upper_mark_eV": -0.2}, "O 2p": {"electrons_per_atom": 4.7, "centre_eV": -3.17, "lower_mark_eV": -7.3, "upper_mark_eV": -0.6}}, "shares_within_0.3_eV_of_the_valence_band_top_percent": {"Cl 3p": 50, "O 2p": 48, "Pa 5f": 1, "the rest": 1}, "shares_within_0.3_eV_of_the_conduction_band_bottom_percent": {"Pa 5f": 91, "O 2p": 5, "Cl 3p": 1, "S 3p": 1, "the rest": 3}, "shares_of_the_highest_filled_state_percent": {"O 2p": 59, "Cl 3p": 40, "Pa 5f": 1}, "shares_of_the_lowest_empty_state_percent": {"Pa 5f": 95, "O 2p": 1, "the rest": 3}}, "ground_state": {"method": "r²SCAN", "program": "our DFT code", "energy_above_hull_meV_per_atom": 0, "magnetic_order": "none"}, "run_times": {"this_property": ["Our DFT code, r²SCAN single point with density of states (12 atoms, 5×5×5 k-mesh, 1,210-point k-mesh for the density of states): 14 s on 16 vCPUs (Intel Xeon)."]}}